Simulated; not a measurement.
{"formula": "RbTi5Se8", "space_group": "C2/m", "property": "Bader charges", "method": {"name": "r²SCAN, with Bader's analysis of the density", "program": "our DFT code", "known_error": "In our tests on over 100 crystals, our DFT code's and VASP's mean charges of an element differed by 0.01 e in the median, and by about 0.3 e at most, in perchlorates, where our DFT code's match a calculation with all the electrons."}, "notes": ["Sites are numbered by element in the order of the structure's list, and are given only where an element's atoms differ by 0.05 e or more.", "A Bader charge is not an oxidation state: in a salt it's usually smaller, and in an alloy it also counts how the atoms share the space.", "Our own script averages the atoms' charges, and gives any maximum of the density on a bond between two like atoms of a non-metal or metalloid to those atoms.", "Electrons between the atoms, as in an electride, count as an atom's unless the density has a maximum there.", "The remaining notes are on the crystal's structure and ground state.", "Without a U, r²SCAN can turn an insulating sulfide or selenide with moments into a metal, as r²SCAN did GaV₄S₈ in our tests, though most such metals had no gap in HSE06 either.", "r²SCAN can give a metal moments that are too large, or that the real one lacks, and can choose the wrong order."], "caution": "The crystal's structure or ground state is in some doubt; see the notes after the results.", "values": {"mean_charges_e": {"Rb": 0.83, "Ti": 1.59, "Se": -1.1}, "charges_of_unlike_sites_e": {"Se1": -1.1, "Se2": -1.16, "Se3": -1.07, "Se4": -1.06}, "mean_basin_volumes_Å3": {"Rb": 26.6, "Ti": 10.4, "Se": 29.1}}, "structure": {"cell": {"a": 19.044, "b": 3.663, "c": 9.202, "beta": 104.34}, "sites": [["Rb", "2a", 0, 0, 0], ["Ti", "2d", 0, 0.5, 0.5], ["Ti", "4i", 0.1554, 0, 0.494], ["Ti", "4i", 0.2087, 0, 0.8515], ["Se", "4i", 0.0735, 0, 0.6702], ["Se", "4i", 0.2597, 0, 0.3384], ["Se", "4i", 0.3377, 0, 0.0036], ["Se", "4i", 0.412, 0, 0.6766]], "relaxed_in": "r²SCAN", "starting_structure": "a calculated one from the Materials Project"}, "ground_state": {"method": "r²SCAN", "program": "our DFT code", "energy_above_hull_meV_per_atom": 0, "magnetic_order": "antiferromagnetic", "kind_of_order_is_decided_in_this_method": false}, "notes_on_the_results": {"notes": ["The remaining notes are on the crystal's structure and ground state.", "The magnetic order is undecided, since the lowest states are too close to rank with confidence."]}, "run_times": {"this_property": ["Our DFT code, r²SCAN single point with Bader charges (28 atoms, 196 k-points, spin-polarised): 3.1 min on 16 vCPUs (AMD EPYC)."]}}